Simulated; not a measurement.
{"formula": "TaO2F", "space_group": "Imma", "property": "lattice thermal conductivity", "of": {"temperature_K": 300}, "method": {"name": "harmonic phonons by finite displacements in r²SCAN", "program": "Our DFT code for the forces and phonopy 4.13 for the interpolation, with our own scripts for the force constants and sums", "known_error": "In our tests of r²SCAN, 11 of 136 crystals with a measured structure had an imaginary mode, and in 7 crystals whose lowest mode was at 20i to 73i cm⁻¹, VASP's lay within 9 cm⁻¹ of it."}, "notes": ["The values leave out spin–orbit coupling.", "The remaining notes are on the crystal's structure and ground state.", "In a wide-gap oxide of Ti, V, Nb, Ta, Mo or W, the gap in r²SCAN is typically 0 to 15% below the measured edge of absorption, by our tests.", "With spin–orbit coupling a gap in r²SCAN is usually too narrow, so it needn't be nearer the real one than the gap without."], "caution": "Some of these results are doubtful; see the notes after them.", "values": {"conductivity_W_per_m_K": null}, "structure": {"cell": {"a": 5.615, "b": 7.666, "c": 5.637}, "sites": [["Ta", "4e", 0, 0.25, 0.0288], ["O", "4a", 0, 0, 0], ["O", "4c", 0.25, 0.25, 0.25], ["F", "4d", 0.25, 0.25, 0.75]], "relaxed_in": "r²SCAN", "starting_structure": "a calculated one from the Open Quantum Materials Database"}, "ground_state": {"method": "r²SCAN", "program": "our DFT code", "energy_above_hull_meV_per_atom": 38, "magnetic_order": "none"}, "notes_on_the_results": {"notes": ["No conductivity was calculated, since the Boltzmann equation needs every phonon to be real.", "There are imaginary modes at 3 of the 5 wavevectors that were calculated. The lowest calculated mode is 28i cm⁻¹ at Γ. It has 67% of its kinetic energy on O and 33% on F. O moves furthest. So the crystal would distort at 0 K, unless zero-point motion prevents it. Heat can make such a structure stable, which harmonic phonons can't show.", "The remaining notes are on the crystal's structure and ground state.", "The crystal lies 38 meV per atom above another structure of this formula, one from our own calculations in space group P3_121."]}, "run_times": {"this_property": ["Our DFT code, r²SCAN single point, 42 runs: from 7 s (8 atoms, 128 k-points) to 27 s (16 atoms, 64 k-points) on 4 vCPUs (AMD EPYC), summing to 12 min.", "Our DFT code, r²SCAN DFPT permittivity and Born charges with their ground state (8 atoms, 4×4×4 k-mesh, further k-points of its own for the field's response): 17 s on 4 vCPUs (AMD EPYC).", "phonopy, phonon spectrum and thermal properties from given force constants (8 atoms): 3 s on 4 vCPUs (Intel Xeon).", "phonopy, phonon density of states from given force constants (8 atoms): 2 s on 4 vCPUs (Intel Xeon).", "Together these used 51 vCPU-minutes."]}}